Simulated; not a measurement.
{"formula": "KLi6IrO6", "space_group": "R-3m", "property": "Bader charges", "method": {"name": "r²SCAN, with Bader's analysis of the density", "program": "our DFT code", "known_error": "In our tests on over 100 crystals, our DFT code's and VASP's mean charges of an element differed by 0.01 e in the median, and by about 0.3 e at most, in perchlorates, where our DFT code's match a calculation with all the electrons."}, "notes": ["Sites are numbered by element in the order of the structure's list, and are given only where an element's atoms differ by 0.05 e or more.", "A range is over the atoms of one site, which the magnetic order or its distortion makes unlike.", "A Bader charge is not an oxidation state: in a salt it's usually smaller, and in an alloy it also counts how the atoms share the space.", "Our own script averages the atoms' charges, and gives any maximum of the density on a bond between two like atoms of a non-metal or metalloid to those atoms.", "The values leave out spin–orbit coupling.", "The remaining notes are on the crystal's structure and ground state.", "The magnetic orders were compared without spin–orbit coupling, which is strong on Ir, and can change which is lowest.", "r²SCAN can choose the wrong magnetic order, or give one to a crystal that really has none."], "caution": "The crystal's structure or ground state is in some doubt; see the notes after the results.", "structure": {"cell": {"a": 8.161, "c": 7.107}, "sites": [["K", "3a", 0, 0, 0], ["Li", "18g", 0.3393, 0, 0.5], ["Ir", "3b", 0, 0, 0.5], ["O", "18h", 0.1177, 0.8823, 0.6565]], "relaxed_in": "r²SCAN", "starting_structure": "a calculated one from the Materials Project"}, "values": {"mean_charges_e": {"K": 0.81, "Li": 0.88, "Ir": 2.0, "O": -1.35}, "charges_of_unlike_sites_e": {"O": {"from": -1.37, "to": -1.3}}, "mean_basin_volumes_Å3": {"K": 17.4, "Li": 2.9, "Ir": 11.7, "O": 15.1}}, "ground_state": {"method": "r²SCAN", "program": "our DFT code", "energy_above_hull_meV_per_atom": 0, "magnetic_order": "antiferromagnetic"}, "notes_on_the_results": {"notes": ["The remaining notes are on the crystal's structure and ground state.", "A distortion to a lower symmetry strains the crystal by up to 1.4% and shifts atoms by up to 0.03 Å, which is averaged out in the structure that is given.", "Without a U, the gap in r²SCAN of a compound with moments on an open d shell can be several times too narrow.", "By the formula's charges, its Ir has four 5d electrons, and in an octahedron spin–orbit coupling usually leaves such an ion with no moment (J = 0). So the real crystal may well have no moments on Ir, and no order of them. In our tests K₂OsBr₆ and Ba₂YIrO₆ kept their moments even with the coupling, though both are really non-magnetic (Warzanowski et al., doi:10.1103/PhysRevB.108.125120, 2023; and Hammerath et al., arXiv:1707.06027, 2017)."]}, "run_times": {"this_property": ["Our DFT code, r²SCAN single point with Bader charges (28 atoms, 144 k-points, spin-polarised): 24 s on 16 vCPUs (AMD EPYC)."]}}